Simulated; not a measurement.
{"formula": "Sc3CBi", "space_group": "Cmcm", "property": "optical response and colour of a metal", "method": {"name": "r²SCAN", "program": "dft", "known_error": "In our tests on 21 metals, its reflectance near 633 nm missed the measured one by 4 percentage points in the median, but by 19 to 28 in copper, TiN and AuAl₂, and in an earlier test by 38 in VN."}, "notes": ["The spectrum is that of independent particles, without local fields or spin–orbit coupling. The free electrons' damping isn't calculated, but taken as 0.1 eV. The transitions between bands are smeared by 0.1 eV, and their lifetimes, which would smooth peaks and dips, are left out.", "A reflectance is a flat surface's at normal incidence, and the colour is that of its mirror reflection in daylight. They and ε are means over polarisations. The film is free-standing and has that mean ε, and the sunlight is AM1.5G. The sphere is far smaller than the wavelength, and a value for a range is a mean over photon energy.", "The lowest plasmon is taken as the first energy at which ε₁ rises through zero with an ε₂ under 2, or under 5 if that zero is sharp. The strongest peak of energy loss can lie far higher. Over 8 eV ε₁ often grazes zero, so the plasmon can be many eV wide, and another zero could have counted. Its energy hasn't been tested against measurement."], "structure": {"cell": {"a": 3.526, "b": 12.318, "c": 9.103}, "sites": [["Sc", "4c", 0, 0.0323, 0.25], ["Sc", "8f", 0, 0.384, 0.039], ["C", "4a", 0, 0, 0], ["Bi", "4c", 0, 0.7476, 0.25]], "relaxed_in": "r²SCAN", "starting_structure": "a calculated one from the Alexandria database"}, "values": {"unscreened_plasma_energy_of_free_electrons_eV": 3.2, "least_unscreened_plasma_energy_over_polarisations_eV": 1.33, "polarisation_of_plasmon_and_onset": "along a", "lowest_plasmon_eV": 16.13, "interband_onset_eV": null, "reflectance_percent": {"450 nm": 42, "550 nm": 41, "633 nm": 40, "650 nm": 40}, "permittivity_at_633_nm": {"ε1": 7.8, "ε2": 11}, "interband_ε2": {"0.5 eV": 16, "0.75 eV": 19, "1 eV": 17, "1.25 eV": 12, "1.5 eV": 9.5, "2 eV": 11, "3 eV": 13, "5 eV": 9.7}, "colour_CIELAB": {"L*": 70, "a*": -1, "b*": -1, "C*": 2}, "sunlight_absorbed_by_an_opaque_piece_percent": 55, "daylight_through_a_10_nm_film_percent": 35, "width_of_hyperbolic_range_eV": 0.0, "absorption_of_a_small_sphere_in_water_um2_per_um3": {"400 to 700 nm": 13, "700 to 1350 nm": 7.2}, "mean_interband_ε2_from_800_to_2500_nm": 15}, "ground_state": {"method": "r²SCAN", "program": "dft", "energy_above_hull_meV_per_atom": 19, "magnetic_order": "none"}, "notes_on_the_results": {"notes": ["The free electrons' plasma energy is 3.20 eV (4.8 along a, 2.4 along b and 1.3 along c). The plasmon is given for light polarised along a, where the crystal conducts best. That polarisation's ε₁ first rises through zero at 1.52 eV, but with an ε₂ of 11 that is too damped to count as a plasmon. The lowest zero that is sharp, or has little loss, is the plasmon at 16.13 eV.", "Up to 8 eV, the mean ε₂ of the transitions between bands has a local peak of 13 at 3.0 eV. For light polarised along a, the ε₂ of the transitions between bands is already over 1 at 0.3 eV, the lowest energy that is looked at, so no onset is given. A clear window, in which it stays under 1 just above the plasmon, is looked for only where the plasmon lies under 5 eV.", "At 633 nm, depending on the polarisation, it reflects 45% along a, 37% along b and 39% along c, a contrast of 8 points.", "Between 0.5 and 5 eV, a small sphere of it in water absorbs with its most prominent peak at 1.44 eV, where its cross-section for each volume is 9.7 μm² per μm³ and ε is −2.6 + 11i for the polarisation that absorbs most. By 5 eV that cross-section has risen further, to 52. The sphere's plasmon needs ε₁ near −3.5 and a small ε₂.", "From 0.45 eV to 1.52 eV, ε₁ is negative for one polarisation and positive for another, and that is the widest of several such stretches. But to count as hyperbolic it has to be larger in size than ε₂ in both, and no such range is 0.05 eV wide. Within that stretch it comes nearest at 1.12 eV, where ε is −15 + 17i along a, 4.8 + 17i along b and 11 + 11i along c.", "The remaining notes are on the crystal's structure and ground state.", "The crystal lies 19 meV per atom above another structure of this formula, one from OQMD in space group Pm-3m."]}, "run_times": {"this_property": ["r²SCAN single point with independent-particle optics (10 atoms, 288 k-points, 144-point k-mesh for the optics, 143 bands, k·p interpolation between the k-points): 2.4 min on 4 vCPUs (Intel Xeon)."]}}